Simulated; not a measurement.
{"formula": "C16H12CdCl2N4O2", "space_group": "C2/c", "property": "band gap", "method": {"name": "HSE06, without phonons or spin–orbit coupling, but for the values that name the coupling", "program": "dft", "known_error": "In our tests on crystals other than halides to which it gave 4 to 6 eV, HSE06 missed 14 measured band gaps by 0.4 eV on average, nearly always too narrow, and 28 edges of absorption by as much, either way."}, "notes": ["HSE06's band edges were sought on its k-mesh, at points where the ground state's bands lie at or near their edges, and where its own levels pointed to a narrower gap. So a place that symmetry doesn't fix is usually taken from those bands, and is only rough.", "Coordinates of k are in the reciprocal axes of the conventional cell."], "structure": {"cell": {"a": 28.455, "b": 3.719, "c": 17.629, "beta": 122.49}, "sites": [["Cd", "4e", 0, 0.092, 0.25], ["C", "8f", 0.0786, 0.0026, 0.139], ["C", "8f", 0.0959, 0.1109, 0.5833], ["C", "8f", 0.1137, 0.0401, 0.7322], ["C", "8f", 0.1306, 0.0381, 0.3738], ["C", "8f", 0.1483, 0.2699, 0.6185], ["C", "8f", 0.1672, 0.191, 0.7677], ["C", "8f", 0.1838, 0.3077, 0.7101], ["C", "8f", 0.2044, 0.2233, 0.8641], ["O", "8f", 0.2483, 0.1442, 0.0968], ["N", "8f", 0.0956, 0.0672, 0.2877], ["N", "8f", 0.1829, 0.0927, 0.9127], ["H", "8f", 0.0384, 0.1286, 0.1121], ["H", "8f", 0.0685, 0.0762, 0.5113], ["H", "8f", 0.1178, 0.1205, 0.4191], ["H", "8f", 0.1612, 0.3649, 0.5743], ["H", "8f", 0.2079, 0.1085, 0.9826], ["H", "8f", 0.2246, 0.4287, 0.7392], ["Cl", "8f", 0.0314, 0.4151, 0.8721]], "relaxed_in": "r²SCAN+rVV10", "starting_structure": "a measured one from the Crystallography Open Database"}, "values": {"band_gap_eV": 4.06, "gap_type": "indirect, but nearly direct", "valence_top_at": "near k = (0.67, 0.3, −0.67)", "conduction_bottom_at": "near k = (1, 0.47, 0)", "least_direct_gap_eV": 4.08, "least_direct_gap_at": "near k = (1, 0.47, 0)", "band_gap_with_spin_orbit_eV": 4.06}, "ground_state": {"method": "r²SCAN+rVV10", "program": "dft", "energy_above_hull_meV_per_atom": 180, "band_gap_eV": 3.31, "magnetic_order": "none"}, "notes_on_the_results": {"notes": ["Spin–orbit coupling doesn't change the gap in r²SCAN on this structure, and so is taken not to change HSE06's."]}, "run_times": {"this_property": ["HSE06 single point with band energies (74 atoms, 12 k-points, bands at 5 k-points): 53 s on 32 vCPUs (AMD EPYC).", "r²SCAN single point, 2 runs (74 atoms): 11 s (20 k-points) and 20 s (60 k-points) on 16 vCPUs (AMD EPYC).", "r²SCAN single point with band energies, 2 runs (74 atoms, 20 k-points): 22 s (bands at 28 k-points) and 24 s (bands at 43 k-points) on 16 vCPUs (AMD EPYC).", "r²SCAN+SOC single point with band energies (74 atoms, 20 k-points, with a search for the band edges over many further k-points): 41 s on 16 vCPUs (AMD EPYC).", "Together these used 60 vCPU-minutes.", "Of these, the runs added for a study of the band edges with spin–orbit coupling (methods run: r²SCAN, r²SCAN+SOC) used 31 vCPU-minutes.", "A calculation may also rest on runs that weren't added for it."]}}